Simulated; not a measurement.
{"formula": "Ca4RhO6", "space_group": "R-3c", "property": "infrared spectrum", "method": {"name": "PBEsol+U (U = 3.5 eV on Rh), from the harmonic vibrations at Γ and the Born charges", "program": "dft", "known_error": "In our tests of r²SCAN on 200 measured infrared and Raman lines of 41 crystals, half of the frequencies were within 1.6% and nine in ten within 7%, soft ones worst, but no intensity was compared with a measurement; none of those tests was on a magnet or was in PBEsol+U."}, "notes": ["By symmetry, the optical modes are 4A1g + 10Eg, seen in Raman spectra alone; 6A2u + 11Eu, seen in infrared spectra alone; and 5A1u + 6A2g, seen in neither.", "Only a few kinds of bond are examined in naming a mode's motion, so it may also stretch others.", "The magnetic order has less symmetry than the atoms, and the modes are averaged over its domains, so any splitting that it causes is left out.", "The lines are at their harmonic, transverse frequencies. Stability away from Γ wasn't calculated. Intensities are areas, averaged over directions and for a mole of the formula as it's written. A relative one has the largest as 100, and is null where symmetry forbids the line. Brackets give the direction of the field that is absorbed. Only the main shares of the kinetic energy are given.", "HSE06, or a U, can also open a gap in a crystal that is really a metal, and an insulator's response then doesn't apply to it.", "The remaining notes are on the crystal's structure and ground state.", "Without a U, r²SCAN can turn an insulating oxide or halide with moments into a metal.", "r²SCAN can give a metal moments that are too large, or that the real one lacks, and can choose the wrong order."], "caution": "Some of these results are doubtful; see the notes after them.", "values": {"infrared_active_lines": 17, "strongest_line_cm-1": 495, "its_intensity_km_per_mol": 1845, "total_intensity_km_per_mol": 8600, "highest_polar_longitudinal_frequency_cm-1": 598, "lines": [{"frequency_cm-1": 117, "symmetry": "Eg", "relative_intensity": null, "raman_active": true, "kinetic_energy": "Ca 71%, O 29%"}, {"frequency_cm-1": 145, "symmetry": "Eu (⊥ c)", "relative_intensity": 11, "raman_active": false, "kinetic_energy": "Rh 45%, Ca 33%, O 21%", "motion": "shifts RhO₆ groups"}, {"frequency_cm-1": 157, "symmetry": "A2g", "relative_intensity": null, "raman_active": false, "kinetic_energy": "Ca 60%, O 40%"}, {"frequency_cm-1": 159, "symmetry": "A1g", "relative_intensity": null, "raman_active": true, "kinetic_energy": "Ca 99%"}, {"frequency_cm-1": 161, "symmetry": "Eu (⊥ c)", "relative_intensity": 9, "raman_active": false, "kinetic_energy": "Ca 64%, O 19%, Rh 17%"}, {"frequency_cm-1": 163, "symmetry": "A2u (∥ c)", "relative_intensity": 4, "raman_active": false, "kinetic_energy": "Ca 67%, O 23%"}, {"frequency_cm-1": 170, "symmetry": "Eg", "relative_intensity": null, "raman_active": true, "kinetic_energy": "Ca 96%"}, {"frequency_cm-1": 184, "symmetry": "A2u (∥ c)", "relative_intensity": 13, "raman_active": false, "kinetic_energy": "Ca 81%"}, {"frequency_cm-1": 187, "symmetry": "Eu (⊥ c)", "relative_intensity": 23, "raman_active": false, "kinetic_energy": "Ca 63%, Rh 25%"}, {"frequency_cm-1": 187, "symmetry": "A1u", "relative_intensity": null, "raman_active": false, "kinetic_energy": "Rh 44%, Ca 32%, O 24%"}, {"frequency_cm-1": 191, "symmetry": "A2g", "relative_intensity": null, "raman_active": false, "kinetic_energy": "O 61%, Ca 39%", "motion": "turns RhO₆ groups"}, {"frequency_cm-1": 210, "symmetry": "Eg", "relative_intensity": null, "raman_active": true, "kinetic_energy": "Ca 84%, O 16%"}, {"frequency_cm-1": 221, "symmetry": "A1g", "relative_intensity": null, "raman_active": true, "kinetic_energy": "O 99%", "motion": "turns RhO₆ groups"}, {"frequency_cm-1": 223, "symmetry": "A1u", "relative_intensity": null, "raman_active": false, "kinetic_energy": "Ca 58%, Rh 25%, O 16%"}, {"frequency_cm-1": 233, "symmetry": "A2g", "relative_intensity": null, "raman_active": false, "kinetic_energy": "Ca 93%"}, {"frequency_cm-1": 234, "symmetry": "Eu (⊥ c)", "relative_intensity": 78, "raman_active": false, "kinetic_energy": "Ca 81%, O 18%"}, {"frequency_cm-1": 247, "symmetry": "Eg", "relative_intensity": null, "raman_active": true, "kinetic_energy": "O 86%", "motion": "turns RhO₆ groups"}, {"frequency_cm-1": 249, "symmetry": "A2u (∥ c)", "relative_intensity": 0, "raman_active": false, "kinetic_energy": "O 75%, Ca 23%", "motion": "bends RhO₆ groups"}, {"frequency_cm-1": 261, "symmetry": "Eg", "relative_intensity": null, "raman_active": true, "kinetic_energy": "Ca 82%, O 18%"}, {"frequency_cm-1": 263, "symmetry": "Eu (⊥ c)", "relative_intensity": 2, "raman_active": false, "kinetic_energy": "Ca 91%"}, {"frequency_cm-1": 300, "symmetry": "A2g", "relative_intensity": null, "raman_active": false, "kinetic_energy": "Ca 68%, O 32%"}, {"frequency_cm-1": 312, "symmetry": "Eg", "relative_intensity": null, "raman_active": true, "kinetic_energy": "O 58%, Ca 42%"}, {"frequency_cm-1": 312, "symmetry": "A1u", "relative_intensity": null, "raman_active": false, "kinetic_energy": "O 88%", "motion": "bends RhO₆ groups"}, {"frequency_cm-1": 317, "symmetry": "Eu (⊥ c)", "relative_intensity": 5, "raman_active": false, "kinetic_energy": "O 67%, Rh 25%", "motion": "bends RhO₆ groups"}, {"frequency_cm-1": 323, "symmetry": "A2u (∥ c)", "relative_intensity": 33, "raman_active": false, "kinetic_energy": "Ca 61%, O 25%"}, {"frequency_cm-1": 335, "symmetry": "Eu (⊥ c)", "relative_intensity": 5, "raman_active": false, "kinetic_energy": "O 85%", "motion": "bends RhO₆ groups"}, {"frequency_cm-1": 349, "symmetry": "Eg", "relative_intensity": null, "raman_active": true, "kinetic_energy": "O 97%", "motion": "bends RhO₆ groups"}, {"frequency_cm-1": 375, "symmetry": "Eu (⊥ c)", "relative_intensity": 0, "raman_active": false, "kinetic_energy": "O 98%", "motion": "bends RhO₆ groups"}, {"frequency_cm-1": 382, "symmetry": "Eg", "relative_intensity": null, "raman_active": true, "kinetic_energy": "O 96%", "motion": "bends RhO₆ groups"}, {"frequency_cm-1": 402, "symmetry": "A2u (∥ c)", "relative_intensity": 72, "raman_active": false, "kinetic_energy": "O 75%", "motion": "bends RhO₆ groups"}, {"frequency_cm-1": 414, "symmetry": "A2g", "relative_intensity": null, "raman_active": false, "kinetic_energy": "O 61%, Ca 39%", "motion": "bends RhO₆ groups"}, {"frequency_cm-1": 420, "symmetry": "Eu (⊥ c)", "relative_intensity": 14, "raman_active": false, "kinetic_energy": "O 91%", "motion": "bends RhO₆ groups"}, {"frequency_cm-1": 443, "symmetry": "A1g", "relative_intensity": null, "raman_active": true, "kinetic_energy": "O 100%", "motion": "bends RhO₆ groups"}, {"frequency_cm-1": 475, "symmetry": "A1u", "relative_intensity": null, "raman_active": false, "kinetic_energy": "O 86%", "motion": "bends RhO₆ groups"}, {"frequency_cm-1": 495, "symmetry": "Eu (⊥ c)", "relative_intensity": 100, "raman_active": false, "kinetic_energy": "O 75%, Rh 24%", "motion": "stretches Rh–O antisymmetrically"}, {"frequency_cm-1": 495, "symmetry": "A2u (∥ c)", "relative_intensity": 46, "raman_active": false, "kinetic_energy": "O 68%, Rh 24%", "motion": "stretches Rh–O antisymmetrically"}, {"frequency_cm-1": 517, "symmetry": "Eg", "relative_intensity": null, "raman_active": true, "kinetic_energy": "O 100%", "motion": "stretches Rh–O antisymmetrically"}, {"frequency_cm-1": 539, "symmetry": "A1u", "relative_intensity": null, "raman_active": false, "kinetic_energy": "O 86%", "motion": "stretches Rh–O antisymmetrically"}, {"frequency_cm-1": 555, "symmetry": "Eu (⊥ c)", "relative_intensity": 51, "raman_active": false, "kinetic_energy": "O 80%, Rh 17%", "motion": "stretches Rh–O antisymmetrically"}, {"frequency_cm-1": 564, "symmetry": "Eg", "relative_intensity": null, "raman_active": true, "kinetic_energy": "O 97%", "motion": "stretches Rh–O antisymmetrically"}, {"frequency_cm-1": 572, "symmetry": "A2g", "relative_intensity": null, "raman_active": false, "kinetic_energy": "O 100%", "motion": "stretches Rh–O symmetrically"}, {"frequency_cm-1": 609, "symmetry": "A1g", "relative_intensity": null, "raman_active": true, "kinetic_energy": "O 100%", "motion": "stretches Rh–O symmetrically"}]}, "structure": {"cell": {"a": 9.282, "c": 11.134}, "sites": [["Ca", "6a", 0, 0, 0.25], ["Ca", "18e", 0.364, 0, 0.25], ["Rh", "6b", 0, 0, 0], ["O", "36f", 0.0315, 0.1911, 0.3961]], "relaxed_in": "r²SCAN", "starting_structure": "a calculated one from the Alexandria database"}, "ground_state": {"method": "r²SCAN", "program": "dft", "energy_above_hull_meV_per_atom": 15, "magnetic_order": "ferromagnetic", "kind_of_order_is_decided_in_this_method": false}, "notes_on_the_results": {"notes": ["Those differ slightly, which adds to the error of any difference between the runs, and can by itself fail a check.", "In r²SCAN the gap is under 0.3 eV, so the crystal was relaxed again in PBEsol+U, with a U of 3.5 eV on Rh. These results are for that crystal, and the structure that is given is the one from which it began. The new cell is 1.7% smaller, and its gap on the k-mesh is 0.32 eV.", "The Born charges, as means over directions and each element's atoms, are 2.54 for Ca, 3.34 for Rh and −2.25 for O. A line's dipole needn't follow from the mean Born charges, since their principal values run from 1.51 to 3.84 for Ca and from −3.39 to −1.67 for O.", "The crystal has no gap in r²SCAN, and a separate run found one of 1.46 eV in HSE06.", "The remaining notes are on the crystal's structure and ground state.", "The magnetic order is undecided, since the lowest states are too close to rank with confidence.", "A distortion to a lower symmetry strains the crystal by up to 0.9% and shifts atoms by up to 0.03 Å, which is averaged out in the structure that is given.", "The ground state leaves out spin–orbit coupling, which is strong on Rh, and can change or remove the moments, and with them the order and any gap."]}, "run_times": {"this_property": ["PBEsol+U single point, 4 runs (44 atoms, 16 k-points, spin-polarised): 62 s to 2.2 min each on 4 vCPUs (Intel Xeon), summing to 6.4 min.", "PBEsol+U single point, 3 runs (spin-polarised): from 20 s (22 atoms, 128 k-points) to 85 s (44 atoms, 72 k-points) on 16 vCPUs (Intel Xeon), summing to 2.4 min.", "PBEsol+U search for the lowest filling of the orbitals (44 atoms, 6 k-points, spin-polarised, light settings): 8.6 min on 4 vCPUs (Intel Xeon).", "PBEsol+U single point (44 atoms, 16 k-points, spin-polarised): 3.4 min on 4 vCPUs (Intel Xeon).", "PBEsol+U relaxation (44 atoms, 40 k-points, spin-polarised, 7 steps): 2.1 min on 16 vCPUs (Intel Xeon).", "PBEsol+U single point with band energies, 2 runs (22 atoms, 128 k-points, spin-polarised): 12 s (bands at 30 k-points) and 23 s (bands at 130 k-points) on 16 vCPUs.", "PBEsol+U DFPT Γ-point phonons, permittivity and Born charges with their ground state (22 atoms, 128 k-points, further k-points of its own for the field's response, spin-polarised): 4.6 min on 16 vCPUs (Intel Xeon).", "Together these used 3.8 vCPU-hours."]}}